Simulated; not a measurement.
{"formula": "Fr2CeAgI6", "space_group": "Fm-3m", "property": "electric field gradients and quadrupole couplings", "method": {"name": "r²SCAN+U (U = 1 eV on Ce)", "program": "dft", "known_error": "In our tests on 74 crystals, none a known magnet or with a U, 83 quadrupole couplings lay typically 10% from the measured ones, but small ones can be far off, and in four salts with nearly degenerate d orbitals Fe's Mössbauer splittings were mostly 1.6 to 3 times too large."}, "notes": ["The gradients are for atoms at rest. Vzz is the tensor's principal value of largest size. A coupling is the size of eQVzz/h, for the isotope's tabulated quadrupole moment Q (Stone, IAEA, INDC(NDS)-0833, 2021).", "Spin–orbit coupling is left out, which can move the gradients at and beside Ce and I. In our tests it moved some heavy elements' by next to nothing, and Bi's in Bi₂Se₃ by over half.", "The gradients are those of the magnetic state, whose order, uneven filling of the orbitals or slight distortion can give a site a gradient or an asymmetry that the structure's symmetry forbids. Where it makes a site's atoms differ, the largest is given. An NQR line leaves out the hyperfine field of that order, which would split it.", "The remaining notes are on the crystal's structure and ground state.", "Nearly all the compounds of Fr from which the hull is built are copies of like elements' compounds, so a missing competing phase is likelier than usual.", "In our tests on UO₂, CeO₂ and CeF₃, the gap in r²SCAN+U was about 1 to 3 eV too narrow (against the measured gaps in Chen and Kaltsoyannis, J. Phys. Chem. C 126, 11426, 2022; Lukens et al., Chemical Science, 2023; and Itoh et al., Journal of Luminescence, 2009).", "r²SCAN+U can choose the wrong magnetic order, or give one to a crystal that really has none."], "caution": "The crystal's structure or ground state is in some doubt; see the notes after the results.", "values": {"sites": {"Fr": {"Vzz_1e21_V_per_m2": 0.0}, "Ag": {"Vzz_1e21_V_per_m2": 0.0}, "Ce": {"Vzz_1e21_V_per_m2": 0.0}, "I": {"Vzz_1e21_V_per_m2": 18.6, "asymmetry": 0.0, "Vzz_axis": "along ⟨100⟩ (along its bonds to Ag and Ce)", "isotope": "127I", "quadrupole_coupling_size_MHz": 309, "highest_NQR_line_MHz": 92.6}}}, "structure": {"cell": {"a": 12.316}, "sites": [["Fr", "8c", 0.25, 0.25, 0.25], ["Ag", "4a", 0, 0, 0], ["Ce", "4b", 0.5, 0.5, 0.5], ["I", "24e", 0.2461, 0, 0]], "relaxed_in": "r²SCAN+U (U = 1 eV on Ce)", "starting_structure": "a guess, made by putting other elements into another crystal's structure, with its cell estimated from like compounds, by learned potentials and a fit to DFT's volumes"}, "ground_state": {"method": "r²SCAN+U", "program": "dft", "energy_above_hull_meV_per_atom": 9, "magnetic_order": "ferromagnetic", "kind_of_order_is_decided_in_this_method": false}, "notes_on_the_results": {"notes": ["Among the atoms of I, Vzz lies along 3 different directions.", "By Löwdin's projections, I's p orbital along the axis of Vzz holds 1.72 electrons, and the two across it 1.89 each on average. These counts move charge from anions to cations, so they compare only between sites with like neighbours, and to about 0.03 electron. In our tests an imbalance of under 0.2 electron followed the gradient poorly.", "The remaining notes are on the crystal's structure and ground state.", "The magnetic order is undecided, since the lowest states are too close to rank with confidence. The spins lie 8.7 Å or more apart and hardly couple, so they would be paramagnetic at all but the lowest temperatures.", "The electrons with a U may settle in several states, and this is the lowest that a search found in this cell."]}, "run_times": {"this_property": ["r²SCAN+U single point with electric field gradients (10 atoms, 108 k-points, spin-polarised): 76 s on 4 vCPUs (Intel Xeon).", "r²SCAN+U single point (10 atoms, 108 k-points, spin-polarised): 94 s on 4 vCPUs (Intel Xeon).", "Together these used 11 vCPU-minutes."]}}